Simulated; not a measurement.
{"material": "amorphous Sb₃₀Si₁₅Se₅₅", "nominal_atomic_percent": {"Sb": 30.0, "Se": 55.0, "Si": 15.0}, "how_its_cells_were_made": "A learned potential (a NEP) cooled 6 melts of about 100 atoms (starting temperature 1200 K) at 0.7 K/ps, under 0.3 GPa, and another, PET-MAD, annealed them. VASP, in r²SCAN+rVV10 without spin, then relaxed each glass's atoms and volume at 0 K. The melts were cooled under a load, which was chosen to bring six trial glasses near their measured densities. So fast a quench leaves more disorder than a real glass has, and the composition may really crystallise or unmix.", "cell": "Number 5 of 6. One cell's values scatter about the glass's.", "atoms_in_the_cell": {"Sb": 30, "Se": 55, "Si": 15}, "structure": {"method": "A learned potential's quench, last relaxed in r²SCAN+rVV10 by our DFT code.", "cubic_cell_side_angstrom": 14.586, "positions_angstrom": {"Sb": [[9.73, 7.92, 2.75], [13.54, 8.94, 3.29], [8.95, 10.86, 14.23], [4.44, 2.46, 4.69], [7.66, 11.68, 3.75], [11.9, 14.45, 10.18], [1.47, 3.04, 9.77], [13.39, 5.63, 6.16], [13.64, 10.06, 6.92], [12.47, 11.67, 3.25], [9.93, 10.74, 2.35], [8.96, 13.51, 7.69], [3.57, 13.33, 0.24], [2.87, 13.73, 5.66], [12.76, 9.39, 9.61], [7.49, 0.91, 1.68], [10.24, 3.42, 4.49], [6.98, 3.1, 3.48], [9.47, 4.37, 8.31], [5.31, 4.23, 6.88], [9.18, 5.77, 5.81], [9.14, 2.33, 14.41], [14.54, 11.37, 10.82], [6.7, 12.04, 1.01], [5.88, 4.29, 12.85], [2.26, 9.79, 10.09], [8.36, 1.41, 5.42], [0.42, 0.57, 2.57], [12.67, 14.24, 6.23], [0.41, 7.54, 9.59]], "Se": [[14.28, 9.94, 13.15], [12.98, 2.38, 9.97], [3.29, 0.19, 2.31], [12.14, 1.04, 2.6], [4.92, 0.19, 7.13], [7.44, 5.52, 9.63], [4.15, 2.66, 9.92], [9.42, 8.14, 11.54], [1.67, 10.54, 1.31], [14.05, 5.22, 3.65], [8.5, 8.7, 7.78], [6.05, 8.78, 10.27], [4.28, 11.82, 4.51], [6.11, 11.67, 7.85], [11.35, 6.42, 8.88], [10.7, 12.45, 6.04], [8.23, 7.79, 0.56], [1.43, 0.73, 8.54], [9.06, 14.14, 3.18], [10.07, 4.36, 11.77], [4.61, 8.71, 6.8], [3.78, 13.46, 10.43], [0.86, 8.18, 7.09], [1.17, 4.63, 6.78], [6.99, 8.92, 3.9], [1.21, 13.5, 13.52], [14.52, 13.04, 4.85], [4.85, 6.71, 2.09], [6.49, 11.93, 12.08], [1.77, 7.03, 14.34], [2.33, 11.82, 7.43], [0.7, 1.76, 4.88], [3.08, 4.4, 3.54], [7.26, 2.7, 7.63], [7.4, 4.13, 0.38], [12.68, 6.58, 12.48], [11.41, 4.06, 0.57], [5.4, 6.86, 12.9], [10.37, 0.97, 8.43], [6.65, 5.94, 5.43], [0.38, 2.85, 1.08], [1.16, 2.63, 12.34], [5.16, 10.0, 0.82], [12.92, 12.59, 0.85], [11.92, 8.69, 5.38], [3.77, 4.04, 14.36], [12.12, 7.79, 1.51], [7.38, 0.5, 10.82], [11.98, 3.4, 6.45], [12.51, 0.99, 13.48], [9.68, 13.35, 13.43], [13.36, 13.1, 8.53], [3.39, 9.93, 12.46], [9.68, 12.12, 9.95], [4.86, 0.64, 13.53]], "Si": [[10.86, 6.42, 11.06], [12.83, 2.21, 0.86], [1.13, 3.97, 4.59], [3.99, 6.29, 14.58], [6.38, 8.38, 1.81], [4.28, 10.96, 6.62], [1.82, 9.26, 13.93], [7.99, 7.7, 9.8], [5.55, 14.02, 11.73], [8.38, 13.13, 11.56], [6.35, 9.44, 8.11], [3.66, 0.65, 8.97], [12.07, 4.41, 12.9], [13.48, 2.63, 12.19], [0.25, 11.78, 0.01]]}}, "density": {"method": "The volume that VASP's r²SCAN+rVV10 gave after the learned potential's quench.", "known_error": "It was about 4% under the measured density in 32 chalcogenide glasses and films.", "g_per_cm3": 4.5}, "thermal_conductivity": {"method": "Calculated by the harmonic theory of Allen and Feldman, in r²SCAN+rVV10 without spin, by our plane-wave PAW DFT code. That relaxed the cell's atoms again at its volume, to 0.003 eV/Å, and found its force constants by perturbation theory, at 300 eV and Γ. They were interpolated to 4×4×4 wavevectors, with the long-ranged forces of the Born charges. A mode's diffusivity sums its couplings to the others by the heat flux, and we gave that sum's delta function a Gaussian's standard deviation of 0.41 meV, which is four spacings of the lower half of the modes. The modes have Bose–Einstein statistics, and the structure is frozen at every temperature. Anharmonicity, the long free paths of sound waves, any electrons' heat and a film's interfaces are left out.", "known_error": "It usually reads low, and it failed its check on changes. For about 35 chalcogenide glasses and films at room temperature, it gave a median of about 0.75 of the measured value, and 0.6 to 1.15 for eight in ten. Most bulk selenides read about 0.7, as did Ge₂Sb₂Te₅, the best-measured film, while one laboratory's films and two Te-rich glasses mostly read high. It followed the changes among bulk Ge–Ga–Se glasses, but among like tellurides it did worse than assuming none. Other temperatures are unchecked, and many such glasses soften or crystallise below 600 K.", "at_300_k_w_per_m_k": 0.142, "along_x_y_and_z_at_300_k_w_per_m_k": [0.156, 0.133, 0.137], "by_temperature_w_per_m_k": {"100 K": 0.128, "150 K": 0.135, "200 K": 0.139, "250 K": 0.141, "300 K": 0.142, "400 K": 0.143, "500 K": 0.144, "600 K": 0.144}}, "dielectric_response": {"method": "Perturbation theory in r²SCAN+rVV10 by our DFT code, on one shifted k-point, with the ions' part from the harmonic modes at Γ. One soft mode can dominate that part in a cell.", "known_error": "These weren't checked against measurements, and defect levels in a quenched cell's gap can inflate them. In 99 chalcogenide cells the electronic constant was a median 6% above that of a method in VASP, and the static one 9%.", "electronic_dielectric_constant": 8.52, "static_dielectric_constant": 16.2, "mean_born_charges_e": {"Sb": 1.9, "Se": -1.69, "Si": 2.41}}, "run_times": ["r²SCAN+rVV10 relaxation, perturbation theory with a field and Allen–Feldman sums in our DFT code (100 atoms): 933 s on 16 vCPUs (AMD EPYC)."]}